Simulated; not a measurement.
{"formula": "Ba2ZrS4", "space_group": "I4/mmm", "property": "a calculation that gave no result", "of": {"calculation": "a search for hops in a learned potential", "settings": {"ion": "S", "by": "interstitial"}}, "method": {"name": "a search for hops in a learned potential, for the crystal as relaxed in r²SCAN+rVV10", "program": "UPET 0.3.1, and the DFT code"}, "caution": "The crystal's structure or ground state is in some doubt; see the notes after the results.", "structure": {"cell": {"a": 4.959, "c": 15.761}, "sites": [["Ba", "4e", 0, 0, 0.3582], ["Zr", "2a", 0, 0, 0], ["S", "4c", 0, 0.5, 0], ["S", "4e", 0, 0, 0.1636]], "relaxed_in": "r²SCAN+rVV10", "starting_structure": "a calculated one from the Materials Project"}, "ground_state": {"method": "r²SCAN+rVV10", "program": "dft", "energy_above_hull_meV_per_atom": 0, "magnetic_order": "none"}, "notes_on_the_results": {"notes": ["No barrier is given for interstitial S, since the learned potential PET-MAD lets the extra S bond to another, as a neutral atom would and an ion wouldn't, so it may have missed the ion's own hops. So DFT had no sound path to calculate. The search ran in the learned potential PET-MAD, in a supercell of 63 atoms that repeats every 13.1 Å, with the crystal's lattice held. The interstitial and its saddles were then relaxed again in a cell of 252 atoms (21.0 Å), whose energies are given. The potential has no notion of charge. The interstitial can rest in several forms. Form A is a pair of S atoms 2.07 Å apart that share one S2 site. Form B, which is 0.01 eV lower, is at (0.20, 0.50, 0.29), with 3 Ba at 2.95 to 3.08 Å and 1 S at 2.11 Å. Energies are counted from the interstitial's lowest form. The interstitial's lowest hops are one from form B to form A, in which 2 atoms move together, by 1.04 and 0.85 Å, with its saddle at 0.11 eV; one from form A to form A, in which the interstitial only turns in place, 2 atoms moving by 1.47 and 1.46 Å, at 0.18 eV (0.34 in the smaller cell); one from form B to form A, in which 2 atoms move together, by 1.94 and 1.04 Å, at 0.19 eV (0.34 in the smaller cell); one from form B to form B, in which 2 atoms move together, by 1.69 and 1.69 Å, at 0.19 eV (0.35 in the smaller cell); one from form B to form B, of 2.10 Å along ⟨110⟩, at 0.19 eV. Of 40 candidate hops, 19 were followed to a saddle. The search dropped 9 of the 40 beforehand, for lying over about 5 eV halfway or for sliding to another resting place. As the potential relaxes them, without DFT, the hops that it followed to a saddle cross the crystal in the ab plane at 0.43 eV. That figure doesn't count as a value. Every barrier, place, length and energy here, but the perfect crystal's, comes from structures that the learned potential relaxed and DFT didn't. In the supercell the potential has 0.56 eV for the saddle that limits its own easiest path, and on the same structures, with no atom moved, a second potential, PET-OMat, has 0.57 eV.", "The remaining notes are on the crystal's structure and ground state.", "At its size, the gap in r²SCAN+rVV10 is typically 20 to 40% too narrow, by our tests, and can be under half the real one."]}, "run_times": {"this_calculation": ["The learned potential PET-MAD, relaxations and nudged elastic bands for an interstitial's hops, then single points of the smaller cell in PET-OMat (64 atoms, at least 19 paths, minima and saddles relaxed again with 253 atoms): 3.0 h on 16 vCPUs (AMD EPYC)."]}}